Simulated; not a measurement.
{"formula": "La3GdO", "space_group": "Pm-3m", "property": "altermagnetism and spin splitting", "method": {"name": "r²SCAN+rVV10", "program": "dft", "known_error": "Its classing of a given order agreed with a second analysis for all 137 antiferromagnets in our tests, so it is as sure as the calculated order and structure."}, "caution": "The crystal's structure or ground state is in some doubt; see the notes after the results.", "structure": {"cell": {"a": 5.173}, "sites": [["La", "3c", 0, 0.5, 0.5], ["Gd", "1a", 0, 0, 0], ["O", "1b", 0.5, 0.5, 0.5]], "relaxed_in": "r²SCAN+rVV10", "starting_structure": "a calculated one from the Alexandria database"}, "values": {"is_altermagnet": false, "largest_spin_moment_within_a_sphere_μB": 7.82}, "ground_state": {"method": "r²SCAN+rVV10", "program": "dft", "energy_above_hull_meV_per_atom": 0, "magnetic_order": "antiferromagnetic"}, "notes_on_the_results": {"notes": ["In the calculated order, spins are opposed in 2/3 of the Gd–Gd pairs at 5.17 Å and in 2/3 at 7.32 Å. The real crystal's pattern can be another.", "It isn't an altermagnet, since a translation takes one spin's atoms to the other's, which makes the two spins' bands the same at every k-point. None of the orders that were searched is one.", "The remaining notes are on the crystal's structure and ground state.", "In its magnetic order, a distortion strains the crystal by up to 0.3%, which is averaged out in the structure that is given.", "r²SCAN+rVV10 can choose the wrong magnetic order in a metal."]}}